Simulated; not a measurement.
{"material": "YCuSi", "space_group": "P6_3/mmc (194)", "method": "Plane-wave PAW DFT in our DFT code, on a perfect, fully ordered crystal, which may really be disordered, or stable only at another pressure or temperature. The main method, r²SCAN, relaxed it at 0 K within its space group, and searched its primitive cell for a lower electronic or magnetic state. Its Fermi surface is in r²SCAN, PBEsol, LAK (the meta-GGA of Lebeda, Aschebrock and Kümmel), HSE06 and r²SCAN with spin–orbit coupling, all from that structure and any moments, with no further search. Spin–orbit coupling is left out unless it's named. The interpolated bands were cut into sheets at a row of energies, for a thermal mean at 295 K, and Chambers's formula was summed over the electrons' semiclassical orbits on them, without magnetic breakdown. Except in any section on phonons, the scattering isn't calculated. Every state is assumed to have either the same mean free path λ or the same relaxation time, whose size then cancels from the weak-field Hall coefficient. In r²SCAN, HSE06 and r²SCAN with spin–orbit coupling the sheets are the program's coarser ones, since the run with the usual ones failed. The Hall tensors for assumed scattering in r²SCAN, HSE06 and r²SCAN with spin–orbit coupling, at 295 K, and any bands' parts of them, come instead from further runs, in which our own code summed the weak-field limit of Chambers's formula over the sheets' triangles, with no orbits. Those sheets were cut at the usual accuracy, though in HSE06 and r²SCAN with spin–orbit coupling without the program's optional refinement.", "definitions": "The Hall tensor R is that of E = (R B) × J, and is negative for electrons. Its mean is a third of its trace. The Hall density is 1/|eR|, from that mean, and counts the carriers only for a single round pocket. ρλ is the resistivity times an equal path, and its mean is that of the mean conductivity. The Hall mobility is the size of the mean R over the mean resistivity, so in an anisotropic metal it mixes directions. It's left out where the anisotropy is extreme, or puts it above the mobility for every choice of axes. The ballistic conductance is per area of the named plane. x lies along a, y in the plane of a and b, and z at right angles to both.", "tests": "Our tests, as shares of a Hall tensor's largest component (or of 0.5e-10 m³/C, if that is more), for assumed scattering: in the main method, finer meshes and sheets moved about 4,000 metals' tensors at 0 K by a median 0.3%, about one in 100 by over 10%, and the worst by 56%. Our own sum over the triangles stands in for the orbits where the usual sheets failed, where ρλ differs over tenfold between directions, or where the tensors at 0 and 295 K lie very far apart. In PBEsol, VASP with BoltzTraP2 repeated 131 cells of up to 8 atoms within a median 2.5% for equal paths and 5% for equal times, though a tenth were over about 20% off, and the worst 73%. The finer settings moved the mean transverse magnetoresistance at 100 T nm by a median 0.3% of itself and up to 20%, where it's over 0.001%. HSE06's k-mesh is twice as coarse as the others', and neither it nor the phonons' meshes were tested.", "lab_check": "Our Hall coefficients missed their lab check, which was fixed beforehand for equal paths. In 15 nonmagnetic compounds at room temperature, two of them silicides and none an aluminide, the main method's differed from the measured ones by a median 59%, with one sign wrong, and 5 of 14 elements' signs were wrong too. For equal times the compounds' differed by 57%, with no sign wrong. With the phonons' own scattering they differed by 39%, with no sign wrong, in the 14 that gave a value. Most of the measurements are of films or were read off figures, and three doubtful ones were left out. Other studies of three of our worst misses, which we looked for only afterwards, differ from those used by up to tenfold and lie nearer to ours, so these figures may overstate our errors up to twofold.", "series": ["Crystals in P6_3/mmc with 2 Cu, 2 Si and 2 X in the primitive cell: Hall coefficients"], "doubts": ["Some of these results are doubtful; see the notes after them."], "with_the_phonons'_scattering": "Its phonons weren't calculated, so its stability is unchecked too.", "Hall_coefficient_at_295_K_for_assumed_scattering_1e-10_m3_C": {"r²SCAN": {"equal_mean_free_paths": {"field along a": -6.58, "field along c": -5.14, "mean": -6.1}, "equal_relaxation_times": {"field along a": 9.29, "field along c": 22.6, "mean": 13.7}}, "PBEsol": {"equal_mean_free_paths": {"field along a": -2.45, "field along c": -4.61, "mean": -3.17}, "equal_relaxation_times": {"field along a": 8.12, "field along c": 12.4, "mean": 9.56}}, "LAK": {"equal_mean_free_paths": {"field along a": -5.92, "field along c": -7.3, "mean": -6.38}, "equal_relaxation_times": {"field along a": 13.2, "field along c": 21.6, "mean": 16.0}}, "HSE06": {"equal_mean_free_paths": {"field along a": -5.0, "field along c": -9.59, "mean": -6.53}, "equal_relaxation_times": {"field along a": 20.5, "field along c": 22.0, "mean": 21.0}}, "r²SCAN with spin–orbit coupling": {"equal_mean_free_paths": {"field along a": -6.96, "field along c": -4.97, "mean": -6.29}, "equal_relaxation_times": {"field along a": 9.08, "field along c": 22.6, "mean": 13.6}}}, "its_mean_for_equal_paths": {"sign": "All 5 methods with a value have it negative, though they share that assumption.", "range_across_methods_1e-10_m3_C": 3.36, "as_percent_of_their_mean_size": 59.0, "equal_times_give_the_opposite_sign_in": ["r²SCAN", "PBEsol", "LAK", "HSE06", "r²SCAN with spin–orbit coupling"]}, "by_band_in_r²SCAN_for_equal_paths": {"about": "The bands near the Fermi level, upwards in energy, but for those with next to no part. Two that a screw axis sticks together on a face of the zone count as one.", "bands": [{"percent_of_the_conductivity": 3.5, "part_of_the_mean_Hall_coefficient_1e-10_m3_C": 2.08}, {"percent_of_the_conductivity": 35.8, "part_of_the_mean_Hall_coefficient_1e-10_m3_C": 3.85}, {"percent_of_the_conductivity": 60.7, "part_of_the_mean_Hall_coefficient_1e-10_m3_C": -12.0}]}, "magnetoresistance": {"about": "The rise of the resistivity in a field, in % and to no finer than 0.001, for equal paths. It depends only on the field times the path. A mean is over fields and currents along x, y and z. These values have no lab check.", "transverse_mean": {"r²SCAN": {"100 T nm": 2.0, "1000 T nm": 66.0}, "PBEsol": {"100 T nm": 1.9, "1000 T nm": 66.0}, "LAK": {"100 T nm": 2.0, "1000 T nm": 69.0}, "HSE06": {"100 T nm": 1.8, "1000 T nm": 69.0}, "r²SCAN with spin–orbit coupling": {"100 T nm": 3.4, "1000 T nm": 86.0}}, "longitudinal_mean": {"r²SCAN": {"100 T nm": 0.29, "1000 T nm": 5.3}, "PBEsol": {"100 T nm": 0.34, "1000 T nm": 7.3}, "LAK": {"100 T nm": 0.27, "1000 T nm": 5.4}, "HSE06": {"100 T nm": 0.31, "1000 T nm": 6.3}, "r²SCAN with spin–orbit coupling": {"100 T nm": 0.32, "1000 T nm": 5.0}}, "in_r²SCAN_at_100_T_nm": {"field along x": {"current along x": 0.27, "current along y": 0.79, "current along z": 3.3}, "field along y": {"current along x": 0.79, "current along y": 0.29, "current along z": 3.3}, "field along z": {"current along x": 1.9, "current along y": 1.9, "current along z": 0.3}}}, "Fermi_surface": {"r²SCAN": {"rho_lambda_1e-16_ohm_m2": {"along a": 24.6, "along c": 32.6, "mean": 26.8}, "mean_speed_1e5_m_s": 4.45, "ballistic_conductance_1e15_S_m2": {"(0001)": 0.239, "(10-10)": 0.294, "(11-20)": 0.297, "(10-11)": 0.286}}, "PBEsol": {"rho_lambda_1e-16_ohm_m2": {"along a": 19.7, "along c": 26.5, "mean": 21.5}, "mean_speed_1e5_m_s": 4.37, "ballistic_conductance_1e15_S_m2": {"(0001)": 0.288, "(10-10)": 0.364, "(11-20)": 0.37, "(10-11)": 0.357}}, "LAK": {"rho_lambda_1e-16_ohm_m2": {"along a": 24.4, "along c": 43.0, "mean": 28.5}, "mean_speed_1e5_m_s": 4.55, "ballistic_conductance_1e15_S_m2": {"(0001)": 0.196, "(10-10)": 0.288, "(11-20)": 0.292, "(10-11)": 0.275}}, "HSE06": {"rho_lambda_1e-16_ohm_m2": {"along a": 26.1, "along c": 62.0, "mean": 32.4}, "mean_speed_1e5_m_s": 5.26, "ballistic_conductance_1e15_S_m2": {"(0001)": 0.145, "(10-10)": 0.262, "(11-20)": 0.266, "(10-11)": 0.247}}, "r²SCAN with spin–orbit coupling": {"rho_lambda_1e-16_ohm_m2": {"along a": 24.6, "along c": 33.7, "mean": 27.0}, "mean_speed_1e5_m_s": 4.43, "ballistic_conductance_1e15_S_m2": {"(0001)": 0.233, "(10-10)": 0.294, "(11-20)": 0.297, "(10-11)": 0.285}}}, "at_0_K": {"Hall_coefficient_1e-10_m3_C": {"r²SCAN": {"equal_mean_free_paths": {"field along a": -5.8, "field along c": -8.09, "mean": -6.56}, "equal_relaxation_times": {"field along a": 9.28, "field along c": 22.8, "mean": 13.8}}}, "largest_change_of_a_component_with_finer_meshes_and_sheets_in_r²SCAN": {"equal_mean_free_paths": {"1e-10_m3_C": 0.011, "percent_of_the_largest_component": 0.1}, "equal_relaxation_times": {"1e-10_m3_C": 0.018, "percent_of_the_largest_component": 0.1}}}, "copper_calculated_likewise": {"Hall_coefficient_at_295_K_1e-10_m3_C": {"with_the_phonons'_scattering": {"r²SCAN": -0.399, "PBEsol": -0.389, "RPBE": -0.477}, "equal_mean_free_paths": {"r²SCAN": -0.357, "PBEsol": -0.358, "LAK": -0.35, "HSE06": -0.375}, "equal_relaxation_times": {"r²SCAN": -0.452, "PBEsol": -0.453, "LAK": -0.444, "HSE06": -0.472}}, "transverse_magnetoresistance_at_100_T_nm_percent": {"r²SCAN": 0.027, "PBEsol": 0.027, "LAK": 0.027, "HSE06": 0.028}}, "structure_in_r²SCAN": {"conventional_cell": {"lengths_A": [4.0937, 4.0937, 7.696], "angles_deg": [90.0, 90.0, 120.0]}, "primitive_vectors_A": [[4.0937, 0.0, 0.0], [-2.0468, 3.5452, 0.0], [0.0, 0.0, 7.696]], "fractional_sites": [["Y", 0.0, 0.0, 0.0], ["Y", 0.0, 0.0, 0.5], ["Cu", 0.3333, 0.6667, 0.25], ["Cu", 0.6667, 0.3333, 0.75], ["Si", 0.3333, 0.6667, 0.75], ["Si", 0.6667, 0.3333, 0.25]]}, "notes_on_the_results": {"doubts": ["The mean Hall coefficient's sign depends on the scattering: r²SCAN's for equal paths is the opposite of that for equal times, and so may be wrong."]}, "run_times": ["r²SCAN relaxation of the crystal, with a search for lower electronic states, in our DFT code (6 atoms): 56 s on 32 vCPUs (Intel Xeon).", "Fermi sheets and their orbits in our DFT code, with no result as it ran out of memory: 655 s on 16 vCPUs (Intel Xeon).", "r²SCAN Fermi sheets at 295 K, with their orbits in a magnetic field, in our DFT code (6 atoms): 40 s on 16 vCPUs (Intel Xeon).", "r²SCAN Fermi sheets at 0 K, with their orbits in a magnetic field, in our DFT code, 2 runs (6 atoms): 43 to 53 s each on 16 vCPUs (Intel Xeon).", "PBEsol Fermi sheets at 295 K, with their orbits in a magnetic field, in our DFT code (6 atoms): 213 s on 16 vCPUs (Intel Xeon).", "LAK Fermi sheets at 295 K, with their orbits in a magnetic field, in our DFT code (6 atoms): 216 s on 16 vCPUs (Intel Xeon).", "HSE06 Fermi sheets at 295 K, with their orbits in a magnetic field, in our DFT code, in which at least one calculation stopped for want of memory: 120 s on 16 vCPUs (Intel Xeon).", "HSE06 Fermi sheets at 295 K, with their orbits in a magnetic field, in our DFT code (6 atoms): 75 s on 16 vCPUs (Intel Xeon).", "r²SCAN with spin–orbit coupling Fermi sheets at 295 K, with their orbits in a magnetic field, in our DFT code, in which at least one calculation stopped for want of memory: 222 s on 16 vCPUs (Intel Xeon).", "r²SCAN with spin–orbit coupling Fermi sheets at 295 K, with their orbits in a magnetic field, in our DFT code (6 atoms): 142 s on 16 vCPUs (Intel Xeon).", "r²SCAN Fermi sheets at 295 K, for the sum over their triangles, in our DFT code (6 atoms): 95 s on 16 vCPUs (Intel Xeon).", "HSE06 Fermi sheets at 295 K, for the sum over their triangles, in our DFT code (6 atoms): 107 s on 16 vCPUs (AMD EPYC).", "r²SCAN with spin–orbit coupling Fermi sheets at 295 K, for the sum over their triangles, in our DFT code (6 atoms): 74 s on 16 vCPUs (AMD EPYC)."]}